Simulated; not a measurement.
{"formula": "Na6CdCl8", "space_group": "Fm-3m", "property": "lattice thermal conductivity", "of": {"temperature_K": 300}, "method": {"name": "the phonons' Boltzmann equation with three-phonon, four-phonon and isotope scattering, and wave-like tunnelling between branches, on forces from r²SCAN", "program": "The DFT code, phono3py 4.13 and FourPhonon 1.3, with our own scripts for the force constants", "known_error": "In our tests near 300 K, some in PBEsol, crystals that were too anharmonic for this method or had imaginary modes came out at 0.3 to 4 times the measured value."}, "notes": ["The crystal is taken as perfectly ordered, and any mixing of its elements on one kind of site, as in a solid solution, would usually lower the conductivity, and greatly if their masses differ widely.", "An element's sites are numbered in the order in which the structure lists them.", "Wavevectors q are in the reciprocal axes of the conventional cell.", "The remaining notes are on the crystal's structure and ground state.", "The gap of a halide in r²SCAN is typically 25 to 35% too narrow, by our tests."], "caution": "Some of these results are doubtful; see the notes after them.", "values": {"conductivity_W_per_m_K": null}, "structure": {"cell": {"a": 11.217}, "sites": [["Na", "24d", 0, 0.25, 0.25], ["Cd", "4a", 0, 0, 0], ["Cl", "8c", 0.25, 0.25, 0.25], ["Cl", "24e", 0.2361, 0, 0]], "relaxed_in": "r²SCAN", "starting_structure": "a calculated one from the Materials Project"}, "ground_state": {"method": "r²SCAN", "program": "dft", "energy_above_hull_meV_per_atom": 0, "magnetic_order": "none"}, "notes_on_the_results": {"notes": ["The conductivity isn't settled, since in displacements as large as thermal motion's at 300 K the cubic forces are 30.9% of the harmonic ones, and we trust force constants of the lattice at rest only up to 30%. Its phonons' widths are on average 4.5% of their frequencies. The fitted force constants give no imaginary phonon.", "The solution itself came to 1.55 W/(m K), as a mean over directions. That and the figures below may be far off, and count as no values. In our tests, crystals that were too anharmonic mostly came out at 0.4 to 0.9 times their measured conductivities, but CuI at 4 times. The force constants were fitted to the forces in 42 randomly displaced supercells, with Born charges found by perturbation theory with r²SCAN.", "The heat capacity is 1.68 MJ/(m³ K). In displacements as large as classical thermal motion's, the cubic forces are 31% of the harmonic ones. The strongest bonds set that figure, which says little of a loosely held atom. Over all the modes, most of which carry little heat, the phonons' widths are on average 4.5% of their frequencies, and would be 2.9% without four-phonon scattering. Four-phonon collisions make 15% of the scattering of those that carry the heat.", "Half of the heat is carried by phonons below 47 cm⁻¹, and nine tenths below 147, in a spectrum that reaches 253. Half is carried by free paths of over 7.3 nm, in modes that hold 1.9% of the heat capacity. Half is carried by phonons that are faster than 1.9 km/s, and half by those that live longer than 4.1 ps. These medians follow whichever modes still carry the heat, so more scattering can raise them.", "By frequency, in steps of 20 cm⁻¹ from zero, the shares of the heat are 12, 30, 17, 8, 9, 9, 4, 5 and 3%, with 3% above 180. By branch, counted from the lowest at each wavevector, the first 6 carry 25, 17, 17, 3, 4 and 2%, and the other 39 together 32%.", "These are the 8 modes with the largest shares of the heat on this mesh of 729 wavevectors, each with its number of equivalent wavevectors, its frequency, speed and lifetime, and their joint share: branch 3 at q = (1/9, 1/9, 1/9), ×8, 22 cm⁻¹, 3.8 km/s, 24 ps, 6.9%; branch 2 at q = (2/9, 0, 0), ×6, 14 cm⁻¹, 2.1 km/s, 74 ps, 4.7%; branch 1 at q = (2/9, 0, 0), ×6, 14 cm⁻¹, 2.1 km/s, 74 ps, 4.7%; branch 1 at q = (2/9, 2/9, 0), ×12, 20 cm⁻¹, 2.1 km/s, 40 ps, 4.4%; branch 1 at q = (4/9, 2/9, 0), ×24, 31 cm⁻¹, 2.0 km/s, 17 ps, 2.7%; branch 1 at q = (1/3, 1/9, 1/9), ×24, 24 cm⁻¹, 2.1 km/s, 9.9 ps, 1.9%; branch 3 at q = (2/9, 2/9, 0), ×12, 36 cm⁻¹, 3.4 km/s, 6.6 ps, 1.8%; branch 2 at q = (1/3, 1/9, 1/9), ×24, 26 cm⁻¹, 2.3 km/s, 7.5 ps, 1.8%. The modes nearest Γ also stand for the longer waves that the mesh misses, so their shares, and those of the lowest frequencies, depend on the mesh.", "It would be 18% higher without four-phonon scattering, the same with one isotope of each element, and the same by relaxation times. Tunnelling between modes gives 25% of it, or 0.40 W/(m K), which is left out of the shares of the heat above. Our own correction for the longest sound waves, which phono3py's mesh samples poorly, gives 7% of the conductivity. In grains of 100 nm, whose walls scatter every phonon, it is 1.33 W/(m K), or 86% as much. That includes 0.40 W/(m K) of tunnelling, which was calculated again with the walls' scattering added to the modes' widths. Of the heat in those grains, tunnelling aside, half is carried below 59 cm⁻¹ and nine tenths below 153, and the lowest three branches carry 51%. Tunnelling isn't calculated again for the mean values without four-phonon scattering and with one isotope of each element, but is held at 0.40 W/(m K).", "By the fitted force constants, the lowest optical mode at Γ is 72 cm⁻¹, with 46% of its kinetic energy on Cd, 32% on Cl (19% on Cl1 and 13% on Cl2) and 22% on Na; and the lowest mode of the waves that double the cell, at L, is 47 cm⁻¹, moving the atoms mostly across the wavevector, with 52% of its kinetic energy on Cd and 40% on Cl (37% on Cl2). A mode can be low because its atoms are heavy, so these shares needn't show which atom is held most loosely.", "At 300 K its phonons are strongly damped. Heat then also shifts their frequencies, which is left out, and can change the value by a third or more.", "A separate calculation of its harmonic spectrum, by frozen waves, found no imaginary mode at its own wavevectors."]}, "run_times": {"this_property": ["Drawing of randomly displaced supercells: 1 s on 4 vCPUs (AMD EPYC).", "r²SCAN single point, 26 runs: from 6 s (75 atoms, 2 k-points) to 21 s (75 atoms, 2×2×2 k-mesh) on 16 vCPUs (AMD EPYC), summing to 4.2 min.", "r²SCAN single point, 20 runs: from 16 s (60 atoms, 2 k-points) to 23 s (45 atoms, 4 k-points) on 4 vCPUs (AMD EPYC), summing to 6.0 min.", "r²SCAN DFPT permittivity and Born charges with their ground state (15 atoms, 3×3×3 k-mesh, further k-points of its own for the field's response): 25 s on 4 vCPUs (AMD EPYC).", "phono3py and FourPhonon, phonon Boltzmann transport with three-phonon scattering and randomly sampled four-phonon processes, after a fit of force constants to given forces (15 atoms, 729 three-phonon q-points): 1.8 min on 16 vCPUs (AMD EPYC).", "Together these used 2.0 vCPU-hours."]}}